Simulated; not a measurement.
{"formula": "IrSn4", "space_group": "P3_121", "property": "Bader charges", "method": {"name": "r²SCAN, with Bader's analysis of the density", "program": "our DFT code", "known_error": "In our tests on over 100 crystals, our DFT code's and VASP's mean charges of an element differed by 0.01 e in the median, and by about 0.3 e at most, in perchlorates, where our DFT code's match a calculation with all the electrons."}, "notes": ["Sites are numbered by element in the order of the structure's list, and are given only where an element's atoms differ by 0.05 e or more.", "A Bader charge is not an oxidation state: in a salt it's usually smaller, and in an alloy it also counts how the atoms share the space.", "Our own script averages the atoms' charges, and gives any maximum of the density on a bond between two like atoms of a non-metal or metalloid to those atoms.", "Electrons between the atoms, as in an electride, count as an atom's unless the density has a maximum there.", "The values leave out spin–orbit coupling.", "The remaining notes are on the crystal's structure and ground state.", "r²SCAN puts grey tin, the reference for Sn, about 0.1 eV per atom too far below white tin, the metal (against the real difference in Mehl et al., arXiv:2010.07168). So a metal's formation energy can be about 0.1 eV too high for each Sn atom, as our fit to measured intermetallics also finds, with a wide scatter. That changes its energy above the hull only where elemental Sn is a competing phase."], "values": {"mean_charges_e": {"Ir": -1.26, "Sn": 0.31}, "charges_of_unlike_sites_e": {"Sn1": 0.21, "Sn2": 0.31, "Sn3": 0.37}, "mean_basin_volumes_Å3": {"Ir": 23.5, "Sn": 23.3}}, "structure": {"cell": {"a": 6.848, "c": 8.618}, "sites": [["Ir", "3a", 0.3117, 0, "1/3"], ["Sn", "3b", 0.0842, 0, "5/6"], ["Sn", "3b", 0.629, 0, "5/6"], ["Sn", "6c", 0.234, 0.4951, 0.9345]], "relaxed_in": "r²SCAN", "starting_structure": "a calculated one from the Materials Cloud three-dimensional crystals database, as copied in the data set Massive Atomic Diversity"}, "ground_state": {"method": "r²SCAN", "program": "our DFT code", "energy_above_hull_meV_per_atom": 13, "magnetic_order": "none"}, "run_times": {"this_property": ["Our DFT code, r²SCAN single point with Bader charges (15 atoms, 288 k-points): 31 s on 16 vCPUs (AMD EPYC)."]}}